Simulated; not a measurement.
{"formula": "La2Zn3Al", "space_group": "Imm2", "property": "relaxed structure and formation energy", "method": {"name": "r²SCAN", "program": "dft", "known_error": "On alloys and other crystals with few anions or none in our tests, it missed measured formation enthalpies by 0.05 eV per atom and volumes by 1.5% on average. Its competing phases and elements may have used any of our builds. Put on one zero, their energies agreed within 0.13 meV per atom in nine of ten, but about one magnetic run in fifty ended in another state."}, "notes": ["A learned potential took the relaxation's first steps, and DFT finished it. No distortion of lower symmetry was looked for, except any that an order of spins or orbitals brings, so the crystal may be unstable against one.", "The hull is built from a list of measured and predicted phases of these elements, in the same method. Most of those were relaxed by a learned potential and then loosely by DFT, which in a few left the potential's cell as it was.", "The states at the Fermi level are averaged over about 0.1 eV.", "A label such as La1 counts that element's sites, in the structure's order.", "The formation energy is relative to double hcp La, hcp Zn and fcc Al."], "caution": "Some of these results are doubtful; see the notes after them.", "values": {"formation_energy_eV_per_atom": -0.386, "energy_above_hull_meV_per_atom": 57, "cohesive_energy_eV_per_atom": 3.03, "band_gap_eV": 0.0, "states_at_fermi_level_per_eV_per_atom": 0.82, "unenhanced_sommerfeld_coefficient_mJ_per_K2_per_mol_of_atoms": 1.93, "density_g_per_cm3": 5.73, "volume_Å3_per_atom": 24.19, "magnetic_order": "ferromagnetic", "kind_of_order_is_decided_in_this_method": false, "net_moment_μB_per_formula_unit": 1.35, "dimensions_of_bonding": 3, "is_polar": true, "nearest_neighbours_Å": {"Zn–Al": 2.52, "Zn–Zn": 2.52, "La–Zn": 3.32}, "neighbours": {"La1": "10 Zn (4 at 3.32, 4 at 3.33 and 2 at 3.36 Å) and 2 Al at 3.35 Å", "La2": "8 Zn (4 at 3.33, 2 at 3.36 and 2 at 3.37 Å) and 4 Al at 3.34 Å", "Zn1": "3 Zn (2 at 2.52 and 1 at 2.55 Å) and 6 La (4 at 3.32 and 2 at 3.37 Å)", "Zn2": "2 Al at 2.52 Å, 1 Zn at 2.55 Å and 6 La (4 at 3.33 and 2 at 3.36 Å)", "Zn3": "2 Zn at 2.52 Å, 1 Al at 2.58 Å and 6 La (4 at 3.33 and 2 at 3.36 Å)", "Al": "3 Zn (2 at 2.52 and 1 at 2.58 Å) and 6 La (4 at 3.34 and 2 at 3.35 Å)"}, "lowest_mixture_of_other_formulas": [{"formula": "La6Zn7Al5", "space_group": "Cm", "share_of_atoms": 0.6, "formation_energy_eV_per_atom": -0.471, "structure_is_from": "our own calculations"}, {"formula": "LaZn2", "space_group": "Imma", "share_of_atoms": 0.4, "formation_energy_eV_per_atom": -0.4, "structure_is_from": "the Materials Project"}], "energy_above_that_mixture_meV_per_atom": 57}, "structure": {"cell": {"a": 4.333, "b": 4.353, "c": 15.392}, "sites": [["La", "2a", 0, 0, 0], ["La", "2b", 0, 0.5, 0.2509], ["Zn", "2a", 0, 0, 0.4179], ["Zn", "2a", 0, 0, 0.5836], ["Zn", "2b", 0, 0.5, 0.8341], ["Al", "2b", 0, 0.5, 0.6663]], "relaxed_in": "r²SCAN", "before_relaxation": {"source": "a calculated one from the Alexandria database", "space_group": "Imm2", "cell": {"a": 4.08, "b": 4.476, "c": 15.916}, "sites": [["La", "2a", 0, 0, 0], ["La", "2b", 0, 0.5, 0.2492], ["Zn", "2a", 0, 0, 0.4206], ["Zn", "2a", 0, 0, 0.584], ["Zn", "2b", 0, 0.5, 0.83], ["Al", "2b", 0, 0.5, 0.6648]]}}, "notes_on_the_results": {"notes": ["Another structure of this formula, one from our own calculations in space group Cm, lies 54 meV per atom below the crystal. That structure has a formation energy of −0.440 eV per atom and 22.4 Å³ per atom, and is listed with 6 atoms in its primitive cell. On its own mesh of k-points, that structure's gap is zero in r²SCAN.", "The magnetic order is undecided, since a rougher run with opposed spins, which are slight within the atomic spheres, ended near or below parallel spins and wasn't followed up. DFT often gives a metal weak moments that the real one lacks, so this one's may not be real."]}, "run_times": {"relaxation_and_ground_state": ["The learned potential PET-MAD, first guess at the structure, which DFT may not use (6 atoms): 11 s on 4 vCPUs (AMD EPYC).", "r²SCAN single point, 10 runs: from 13 s (6 atoms, 243 k-points, light settings) to 2.0 min (6 atoms, 576 k-points, spin-polarised) on 4 vCPUs (Intel Xeon), summing to 9.2 min.", "r²SCAN single point, 7 runs (spin-polarised): from 28 s (12 atoms, 288 k-points) to 4.6 min (24 atoms, 108 k-points, light settings) on 16 vCPUs, summing to 12 min.", "r²SCAN relaxation, 2 runs (288 k-points, spin-polarised): 44 s (6 atoms, 6 steps) and 57 s (12 atoms, 4 steps) on 16 vCPUs (Intel Xeon).", "r²SCAN single point with band energies (6 atoms, 576 k-points, bands at 296 k-points, spin-polarised): 28 s on 16 vCPUs (Intel Xeon).", "Together these used 4.3 vCPU-hours."]}}